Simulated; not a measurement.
{"formula": "CoSn2", "space_group": "I4/mcm", "property": "a calculation that gave no result", "of": {"calculation": "the phonons' Boltzmann equation", "settings": {"functional": "r2SCAN", "temperature": 300, "grain": 100}}, "method": {"name": "the phonons' Boltzmann equation, for the crystal as relaxed in r²SCAN", "program": "dft"}, "notes": ["The remaining notes are on the crystal's structure and ground state.", "A real form can lie above another if it is made at high pressure or temperature. DFT can also misrank two forms, as r²SCAN puts rutile above anatase, and hcp Co above bcc.", "r²SCAN puts the magnetic metals Cr, Fe and Co too low in energy beside many of their compounds, so one that has been made can seem unstable, most of all where that element is among its competing phases. r²SCAN puts grey tin, the reference for Sn, about 0.1 eV per atom too far below white tin, the metal (against the real difference in Mehl et al., arXiv:2010.07168). So a metal's formation energy can be about 0.1 eV too high for each Sn atom, as our fit to measured intermetallics also finds, with a wide scatter. That changes its energy above the hull only where elemental Sn is a competing phase.", "r²SCAN can give a metal moments that are too large, or that the real one lacks, and can choose the wrong order."], "structure": {"cell": {"a": 6.32, "c": 5.452}, "sites": [["Co", "4a", 0, 0, 0.25], ["Sn", "8h", 0.1671, 0.6671, 0]], "relaxed_in": "r²SCAN", "starting_structure": "a measured one from the Crystallography Open Database"}, "ground_state": {"method": "r²SCAN", "program": "dft", "energy_above_hull_meV_per_atom": 112, "magnetic_order": "antiferromagnetic"}, "notes_on_the_results": {"notes": ["The conductivity isn't settled, since in 2 of the first 2 pairs of displaced supercells the electrons settled with other magnetic moments than the crystal's at rest. The supercells have other k-points and another smearing than the ground state, which can change a metal's moments too.", "The remaining notes are on the crystal's structure and ground state.", "Another structure of this formula, one built by analogy with a form of IrSn₂, in space group Fm-3m, lies 55 meV per atom below the crystal."]}, "run_times": {"this_calculation": ["Drawing of randomly displaced supercells: 1 s on 4 vCPUs (Intel Xeon).", "r²SCAN single point, 3 runs (spin-polarised): from 4.7 min (36 atoms, 24 k-points) to 19 min (60 atoms, 18 k-points) on 16 vCPUs (AMD EPYC), summing to 34 min.", "r²SCAN single point (36 atoms, 24 k-points, spin-polarised): 20 min on 32 vCPUs (Intel Xeon).", "r²SCAN single point, with its SCF unconverged (36 atoms, 24 k-points, spin-polarised): 11 min on 16 vCPUs (Intel Xeon).", "Together these used 23 vCPU-hours."]}}